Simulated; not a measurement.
{"formula": "Cs2PtH4", "space_group": "P4_2/mnm", "property": "Seebeck coefficient against doping and temperature", "of": {"carriers": "holes"}, "method": {"name": "Boltzmann equation at a constant relaxation time, on HSE06's bands with spin–orbit coupling, as our own script fitted them to its levels and r²SCAN's", "program": "The DFT code and BoltzTraP2 26.3.1", "known_error": "In our only tests with gaps over 1 eV in r²SCAN, on three oxides and TiCoSb, whose gaps reach 2.2 eV, it fell short of all 14 measured coefficients, typically by a third. Our checks add no k-points between the lines that a note describes, so a value can occasionally be off by several times what they show, above all where many bands cross near an edge, as in a supercell."}, "notes": ["Each mass is that of one parabolic band with as many holes and the same conductivity or Seebeck coefficient.", "The values without an axis are for grains of all orientations side by side.", "While one sign of carrier conducts, the coefficient depends on how the relaxation time changes with energy, and not on its length. The second set of values has scattering in proportion to the density of states, which in doped crystals missed measurements by more, nearly always falling short, and sometimes had the wrong sign.", "Doping only moves the Fermi level in the static crystal's bands, which is crude at 10²¹ per cm³. Phonon drag and polarons are left out, and whether the crystal can be so doped or so heated isn't calculated.", "The remaining notes are on the crystal's structure and ground state.", "The gap in r²SCAN is typically 20 to 30% too narrow, by our tests.", "With spin–orbit coupling a gap in r²SCAN is usually too narrow, so it needn't be nearer the real one than the gap without."], "caution": "Some of these results are doubtful; see the notes after them.", "values": {"net_doping_per_cm3": [1e+18, 1e+19, 1e+20, 1e+21], "seebeck_coefficient_microvolt_per_K": {"300 K": [784, 586, 388, 192], "600 K": [813, 615, 416, 214], "900 K": [819, 621, 422, 218]}, "seebeck_coefficient_with_scattering_by_density_of_states_microvolt_per_K": {"300 K": [757, 558, 361, 176], "600 K": [828, 629, 431, 234], "900 K": [840, 641, 442, 241]}, "seebeck_coefficient_by_axis_microvolt_per_K": {"a": {"300 K": [787, 588, 390, 194], "600 K": [814, 616, 417, 215], "900 K": [820, 622, 423, 220]}, "c": {"300 K": [782, 584, 386, 190], "600 K": [812, 614, 415, 212], "900 K": [818, 619, 420, 217]}}, "conductivity_over_relaxation_time_1e18_per_ohm_m_s": {"300 K": [0.0017, 0.017, 0.17, 1.6], "600 K": [0.0011, 0.011, 0.11, 0.98], "900 K": [0.00077, 0.0077, 0.076, 0.72]}, "conductivity_over_relaxation_time_by_axis_1e18_per_ohm_m_s": {"a": {"300 K": [0.0013, 0.013, 0.13, 1.2], "600 K": [0.0008, 0.008, 0.079, 0.74], "900 K": [0.00058, 0.0058, 0.058, 0.54]}, "c": {"300 K": [0.0026, 0.026, 0.26, 2.3], "600 K": [0.0016, 0.016, 0.16, 1.5], "900 K": [0.0011, 0.011, 0.11, 1.1]}}, "fermi_level_below_the_valence_band_top_eV": {"300 K": [-0.18, -0.12, -0.06, 0.0], "600 K": [-0.42, -0.3, -0.18, -0.05], "900 K": [-0.66, -0.48, -0.3, -0.11]}, "conductivity_mass_in_electron_masses": {"300 K": [16, 16, 17, 18], "600 K": [27, 27, 27, 29], "900 K": [37, 37, 37, 39]}, "seebeck_mass_in_electron_masses": {"300 K": [9.5, 9.5, 9.5, 8.9], "600 K": [5.9, 5.9, 5.9, 5.4], "900 K": [4.1, 4.1, 4.1, 3.7]}, "highest_power_factor_over_relaxation_time_1e10_W_per_m_K2_s": {"300 K": 5.7, "600 K": 4.5, "900 K": 3.4}, "doping_at_that_power_factor_per_cm3": {"300 K": 1e+21, "600 K": 1e+21, "900 K": 1e+21}, "seebeck_coefficient_at_that_power_factor_microvolt_per_K": {"300 K": 192, "600 K": 214, "900 K": 218}, "gap_of_these_bands_eV": 4.08}, "structure": {"cell": {"a": 6.195, "c": 8.779}, "sites": [["Cs", "4d", 0, 0.5, 0.25], ["Pt", "2a", 0, 0, 0], ["H", "4e", 0, 0, 0.1878], ["H", "4f", 0.1883, 0.1883, 0]], "relaxed_in": "r²SCAN", "starting_structure": "a calculated one from the Materials Project"}, "ground_state": {"method": "r²SCAN", "program": "dft", "energy_above_hull_meV_per_atom": 0, "magnetic_order": "none"}, "notes_on_the_results": {"notes": ["The holes are so heavy that they may hop rather than move in bands, which the calculation assumes.", "The bands are r²SCAN's, corrected by a fit to HSE06's own levels at 40 k-points. Near the edges the fit misses a point that is left out of it by about 4 meV, on average.", "The bands have a gap of 4.08 eV, against a gap of 3.29 eV in r²SCAN with spin–orbit coupling.", "Within 0.3 eV of their top, the valence bands have maxima at Γ (one valley) and at A (one valley, 0.06 eV lower). Valleys with a barrier of under 15 meV between them count as one. Where two bands cross, the interpolation can make the crossing look like a valley.", "The sums count the calculated bands' states within 1.2 eV of the band edges, with BoltzTraP2's limit on the Fermi function's argument (fd._FD_XMAX) set to 60. For the second set, our script finds the mean squared velocity at each energy in bins of 0.005 meV, on up to eight randomly shifted k-meshes.", "BoltzTraP2 interpolated the bands from 298 k-points that symmetry leaves distinct, and misses further points near the edges by about 1 meV. The crystal's lattice planes lie up to 8.8 Å apart, so each k-point near a band edge was put on a line of 12 across the zone, at right angles to those planes. As a check, the sums were repeated with lines of half as many, and with a Fourier series that is smoother from one line to the next, each time with other random shifts. That changes the given tables of Seebeck coefficients and conductivities by 4% or less, with a coefficient's size taken as at least 86 μV/K and at most 500.", "The highest power factor is sought among the dopings of 10¹⁷ to 10²¹ per cm³ that give the coefficient the carriers' own sign, and leave the Fermi level within 0.5 eV of the gap. At 300, 600 and 900 K it is still rising at one of those limits."]}, "run_times": {"this_property": ["r²SCAN+SOC single point with band energies, 6 runs (14 atoms, 36 k-points): from 6 s (bands at 6 k-points) to 31 s (bands at 104 k-points) on 16 vCPUs (AMD EPYC), summing to 83 s.", "Gaussian-process model of a hybrid's correction to the bands, 3 runs: 1 to 2 s each on 4 vCPUs (AMD EPYC), summing to 4 s.", "HSE06+SOC single point with band energies, 2 runs (14 atoms, 18 k-points, light settings): 56 s (bands at 15 k-points) and 84 s (bands at 19 k-points) on 16 vCPUs (AMD EPYC).", "r²SCAN+SOC single point with band energies (14 atoms, 36 k-points, bands at 165 k-points): 84 s on 16 vCPUs (Intel Xeon).", "BoltzTraP2, band interpolation and Boltzmann transport, 3 runs (14 atoms, 11 bands): from 10 s (206 irreducible k-points) to 12 s (298 irreducible k-points) on 4 vCPUs (AMD EPYC), summing to 32 s.", "BoltzTraP2, band interpolation and search for valleys (14 atoms, 11 bands, 139 irreducible k-points): 2 s on 4 vCPUs (AMD EPYC).", "Together these used 84 vCPU-minutes."]}}